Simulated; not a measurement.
{"formula": "K5SnSb3", "space_group": "P2_1/c", "property": "effective masses", "method": {"name": "r²SCAN+rVV10 without spin–orbit coupling or phonons, as the bare bands' conductivity masses, averaged over each edge's carriers at 300 K", "program": "The DFT code and BoltzTraP2 26.3.1", "known_error": "In our tests against HSE06 with spin–orbit coupling, r²SCAN's mean masses were 8% off for the electrons of 12 semiconductors and 13% off for the holes of nine, which were mostly too light."}, "notes": ["A carrier's mass is the harmonic mean over directions.", "The distance to the next band is the least at one k-point, among the states within 0.1 eV of the edge.", "Spin–orbit coupling on its heavy atoms can change the masses markedly.", "Coordinates of k are in the reciprocal axes of the conventional cell.", "The remaining notes are on the crystal's structure and ground state.", "Without spin–orbit coupling, a narrow gap in r²SCAN+rVV10 of a compound of Sb, Te, Hg or Tl can be too wide as well as too narrow."], "caution": "Some of these results are doubtful; see the notes after them.", "structure": {"cell": {"a": 9.79, "b": 8.614, "c": 18.785, "beta": 121.28}, "sites": [["K", "4e", 0.0014, 0.1787, 0.4214], ["K", "4e", 0.06, 0.5014, 0.7581], ["K", "4e", 0.2895, 0.003, 0.0897], ["K", "4e", 0.3188, 0.1665, 0.741], ["K", "4e", 0.4088, 0.5158, 0.0767], ["Sn", "4e", 0.3372, 0.6439, 0.4126], ["Sb", "4e", 0.0727, 0.74, 0.9194], ["Sb", "4e", 0.3474, 0.7353, 0.2706], ["Sb", "4e", 0.3554, 0.1923, 0.9346]], "relaxed_in": "r²SCAN+rVV10", "starting_structure": "a measured one from the Crystallography Open Database"}, "values": {"electron_mass_mₑ": 1.5, "electron_masses_by_direction_mₑ": {"along b": 0.74, "normal to the ab plane": 1.6, "along a": 14}, "electron_density_of_states_mass_mₑ": 3.6, "effective_density_of_conduction_states_at_300_K_per_cm3": 1.7e+20, "conduction_bottom_at": "zone-boundary point k = (0, 0.5, 0)", "distance_to_the_next_conduction_band_eV": 0.0, "hole_mass_mₑ": 0.93, "hole_masses_by_direction_mₑ": {"along b": 0.4, "at 9° from the normal to the bc plane": 2.4, "at 9° from c": 3.5}, "hole_density_of_states_mass_mₑ": 1.3, "effective_density_of_valence_states_at_300_K_per_cm3": 3.5e+19, "valence_top_at": "Γ", "distance_to_the_next_valence_band_eV": 0.0}, "ground_state": {"method": "r²SCAN+rVV10", "program": "dft", "energy_above_hull_meV_per_atom": 0, "magnetic_order": "none"}, "notes_on_the_results": {"notes": ["HSE06 puts the conduction bottom at Γ, so the electrons' masses may differ from these."]}, "run_times": {"this_property": ["r²SCAN+rVV10 single point with band energies, 7 runs (36 atoms, 18 k-points): from 18 s (bands at 1 k-point) to 4.0 min (bands at 320 k-points) on 16 vCPUs (AMD EPYC), summing to 15 min.", "BoltzTraP2, band interpolation and Boltzmann transport (36 atoms, 15 bands, 624 irreducible k-points): 13 s on 4 vCPUs (AMD EPYC).", "Together these used 4.1 vCPU-hours."]}}